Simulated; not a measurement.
{"case": "Zn in place of Ga at the interface of Pt(311) on GaN(10-10)", "method": "The results below are calculated by density functional theory, and not measured. Each follows the name of its functional. The learned potential PET-MAD relaxed 82 starting structures. From its lowest, undistorted sites and displacements of the best, r²SCAN in our DFT code (PAW, 500 eV, Gaussian smearing of 0.1 eV) relaxed 18 to 0.02 eV/Å on a shifted 4×3 k-mesh, and gave the listed sites' values on 7×5. The slab has a dipole correction. Its two ends are held, at the distance that PET-MAD's relaxation or else the clean cell gave, unless r²SCAN's stress across it was over 0.3 GPa and so reset that. HSE06, also in our DFT code, ran on the whole cell at r²SCAN's structures. Its value is its difference from r²SCAN on 4×3, added to r²SCAN's. Taking that on 2×2 instead moves the energies and shifts that are given by up to 0.02 eV. For 4 of HSE06's sites our DFT code warned that a state with a gap or unpaired electrons might lie lower, which wasn't pursued. Band edges are the bulk crystal's in the same functional, placed in the cell by the potential at its atoms. For the lower density, only each region's lowest site, and any undistorted rival of a distorted one, were relaxed again by r²SCAN in a wider cell, with spin where they had it and values on 3×3. The meshes leave a change of under about 0.03 eV between the densities unresolved. A site has spin only where a moment is given. Nothing has spin–orbit coupling.", "check_against_measurements": "Too few measurements were found to check this method on compounds: r²SCAN missed 5 measured shifts of the barrier, all but one by hydrogen at an unknown density, by 0.06 eV (root mean square), against 0.14 eV for guessing no change. At contacts on Si and Ge the same method failed its checks of both segregation energies and shifts. No measurement tested a segregation or partition energy at a contact on a compound, which site is lowest, the barriers themselves, or any value in HSE06 or at the lower density.", "numerical_checks": "In 24 cases at contacts, r²SCAN single points in VASP came within 0.08 eV of our DFT code's for one segregation energy each and any shift, and a finer k-mesh moved those by up to 0.04 eV. A longer search found no lower site for that energy but for a form of Se in Si that only a dense sheet can take. A slab thinner by a fifth moved four dopants' energies at one contact by up to 0.07 eV from the semiconductor's interior and 0.13 eV from the metal's.", "limits": "This is one ordered interface at 0 K, with one dopant atom in each cell. It has no steps, dislocations, vacancies, clusters or second phases, which can dominate a real sample, and nothing tests whether so much of the dopant would dissolve.", "interface": "Calculated figures here are r²SCAN's, unless another method is named. Pt (fcc, space group Fm-3m, with a = 3.94 Å before straining) is laid with its (311) face on GaN(10-10), and its [1 −2 −1] direction along the semiconductor's [1 −2 1 0]. The semiconductor has r²SCAN's own lattice, and the contact is strained to fit it, by −1.1% along that direction and −2.8% across it. That leaves it under a mean compression of 3.6 GPa, which a relaxed film lacks. That stress raises a dopant's energy inside the contact by about 0.11 eV for each 5 Å³ that it adds, and does the opposite for one that shrinks the crystal. This orientation was picked because it fits a small cell, and needn't be the one in which a real film grows. The GaN ends in a plane of 3 Ga and 3 N. The next plane has 1 Pt, and the one over it 4 Pt. At the interface, 1 Pt lies off the contact's own sites, and is counted with it. The bonds from the semiconductor to the contact, up to 1.2 times the sum of the covalent radii, are 4 Ga–Pt of 2.41 to 2.87 Å and 3 N–Pt of 2.08 to 2.10 Å. The contact lacks 1 Pt, whose site 2.3 Å over the boundary is empty. The slab has 23 Å of the semiconductor under 15 Å of the contact. The contact's far face is held on the strained crystal's sites, and is bare. Hydrogen closes every bond of the semiconductor's far face. The learned potential PET-MAD searched over where the contact begins and how the two lie, with single atoms of Pt added or removed, and r²SCAN relaxed 10 of its lowest structures. The lowest of those was taken. Short anneals with that potential then found no lower arrangement of the same atoms. The search may have missed a lower structure, and kept only abrupt ones, so any mixing or further reaction of the two crystals is left out. The structure wasn't compared with a measured one.", "definitions": "The segregation energy is that of the cell with Zn on the lowest site found at the interface, less that with it on the lowest found in one side's interior, both in place of Ga. It is negative where the dopant prefers the interface, which reaches from about 4.0 Å under the boundary to 4.1 Å over it. The boundary is the height at which GaN, below, meets Pt. The energies in sites count from that lowest site at the interface. Every cell is neutral and has one dopant, so in an interior too the dopants form a sheet. Its carriers can pass to the other side, 1 to 2 nm away, so that reference isn't a bulk crystal's at a set Fermi level. The shift is the doped cell's barrier for electrons less the clean cell's, from the electrostatic potential at the deep atoms of each side, so that it includes any band bending in the first 1 to 2 nm. The barrier for holes changes by as much the other way. A barrier lies between the Fermi level and a band edge of bulk GaN, and is negative where the Fermi level is in that band. It wasn't tried in place of N or Pt or as an interstitial, where it may lie lower.", "warnings": ["Some of these results are doubtful; see the notes after them."], "dopant_density_in_1e14_per_cm2": 2.02, "segregation_energy_eV": {"from the interior of GaN": {"r2SCAN": -1.22, "HSE06": -1.6}}, "electron_barrier_shift_eV": {"r2SCAN": 0.22, "HSE06": 0.3}, "lowest_site_at_the_interface": {"relaxed_in": "r2SCAN", "place": "the first atomic layer of GaN", "sort": "in place of Ga", "height_over_the_boundary_A": -1.0, "neighbours": "3 N at 1.98 to 2.01 Å and 3 Pt at 2.78 to 3.02 Å", "replaces_atom": 93}, "barriers_eV": {"r2SCAN": {"clean": {"for electrons": 1.44, "for holes": 0.92}, "doped": {"for electrons": 1.66, "for holes": 0.7}}, "HSE06": {"clean": {"for electrons": 1.94, "for holes": 1.25}, "doped": {"for electrons": 2.24, "for holes": 0.95}}}, "at_a_lower_density_in_r2SCAN": {"dopant_density_in_1e14_per_cm2": 0.67, "segregation_energy_eV": {"from the interior of GaN": null}, "electron_barrier_shift_eV": 0.08, "neighbours_at_the_interface": "3 N at 2.01 to 2.02 Å, 4 Pt at 2.81 to 3.15 Å and 1 Ga at 3.12 Å"}, "sites": [{"relaxed_in": "r2SCAN", "place": "the interior of GaN", "sort": "in place of Ga", "height_over_the_boundary_A": -12.9, "neighbours": "4 N at 2.00 to 2.01 Å", "replaces_atom": 55, "counts_as_the_interface": false, "energy_eV": {"r2SCAN": 1.22, "HSE06": 1.6}, "raises_the_upper_ends_levels_against_the_lowers_by_eV": {"r2SCAN": -0.88}}, {"relaxed_in": "r2SCAN", "place": "the sixth atomic layer of GaN", "sort": "in place of Ga", "height_over_the_boundary_A": -7.4, "neighbours": "4 N at 2.00 to 2.03 Å", "replaces_atom": 63, "counts_as_the_interface": false, "energy_eV": {"r2SCAN": 1.09}, "raises_the_upper_ends_levels_against_the_lowers_by_eV": {"r2SCAN": -0.85}}, {"relaxed_in": "r2SCAN", "place": "the third atomic layer of GaN", "sort": "in place of Ga", "height_over_the_boundary_A": -3.7, "neighbours": "4 N at 1.99 to 2.11 Å", "replaces_atom": 99, "counts_as_the_interface": true, "energy_eV": {"r2SCAN": 0.73, "HSE06": 0.87}, "electron_barrier_shift_eV": {"r2SCAN": 0.82, "HSE06": 1.17}}, {"relaxed_in": "r2SCAN", "place": "the second atomic layer of GaN", "sort": "in place of Ga", "height_over_the_boundary_A": -1.8, "neighbours": "4 N at 2.01 to 2.06 Å", "replaces_atom": 111, "counts_as_the_interface": true, "energy_eV": {"r2SCAN": 0.42}, "electron_barrier_shift_eV": {"r2SCAN": 0.48}}, {"relaxed_in": "r2SCAN", "place": "the first atomic layer of GaN", "sort": "in place of Ga", "height_over_the_boundary_A": -1.1, "neighbours": "3 N at 1.96 to 1.99 Å and 1 Pt at 2.52 Å", "replaces_atom": 113, "counts_as_the_interface": true, "energy_eV": {"r2SCAN": 0.25}, "electron_barrier_shift_eV": {"r2SCAN": 0.28}}, {"relaxed_in": "r2SCAN", "place": "the first atomic layer of GaN", "sort": "in place of Ga", "height_over_the_boundary_A": -1.0, "neighbours": "3 N at 1.98 to 2.01 Å and 3 Pt at 2.78 to 3.02 Å", "replaces_atom": 93, "counts_as_the_interface": true, "energy_eV": {"r2SCAN": 0.0, "HSE06": 0.0}, "electron_barrier_shift_eV": {"r2SCAN": 0.22, "HSE06": 0.3}}, {"relaxed_in": "r2SCAN", "place": "the first atomic layer of GaN", "sort": "in place of Ga", "height_over_the_boundary_A": -0.9, "neighbours": "3 N at 1.99 to 2.01 Å and 3 Pt at 2.75 to 3.10 Å", "replaces_atom": 103, "largest_move_of_another_atom_A": 0.6, "counts_as_the_interface": true, "energy_eV": {"r2SCAN": 0.03, "HSE06": -0.06}, "electron_barrier_shift_eV": {"r2SCAN": 0.18, "HSE06": 0.26}}], "change_in_an_electrons_potential_energy": {"about": "In r²SCAN, with the dopant on that lowest site: the median over the other atoms in slices of 4 Å, against the deep atoms of GaN.", "height_over_the_boundary_A": [-24, -22, -18, -14, -10, -6, -2, 2, 6, 10, 14], "eV": [0.0, 0.0, 0.0, 0.0, 0.0, -0.01, -0.01, -0.23, -0.22, -0.22, -0.22]}, "why_null": ["For the lower density's energy from GaN: a run gave no sound result."], "structures": {"about": "Cartesian positions in Å, both relaxed in r²SCAN. The doped one has the lowest site at the interface, and began from PET-MAD's relaxed structure. Atoms count from 1.", "cell": [[3.1829, 5.1839, 0.0], [-6.3657, 5.1839, 0.0], [0.0, 0.0, 54.2164]], "boundary_z": 32.01, "held_atoms": [1, 2, 3, 4, 17, 18, 19, 20, 33, 34, 35, 36, 49, 50, 51, 52, 53, 54, 141, 142, 149, 150, 157, 158, 165, 166], "clean": ["Ga 0.003 0.055 7.989", "N -3.180 8.450 8.123", "Ga -4.771 7.757 9.000", "N -4.771 5.823 8.976", "Ga -4.773 5.187 10.806", "N -1.590 8.416 10.818", "Ga -3.182 7.775 11.741", "N -3.182 5.823 11.734", "Ga -3.183 5.186 13.571", "N -3.183 3.232 13.575", "Ga -1.592 7.777 14.494", "N -1.592 5.824 14.492", "Ga -1.594 5.186 16.330", "N -1.594 3.233 16.331", "Ga -3.186 2.594 17.249", "N -0.002 5.825 17.249", "Ga 0.003 5.239 7.989", "N 0.003 3.266 8.123", "Ga -1.588 2.573 9.001", "N 1.595 5.823 8.976", "Ga 1.593 5.187 10.806", "N 1.593 3.232 10.818", "Ga 0.001 2.591 11.741", "N 0.001 0.639 11.734", "Ga -6.366 5.186 13.571", "N -3.183 8.416 13.575", "Ga -4.775 7.777 14.494", "N -4.775 5.824 14.492", "Ga -4.776 5.186 16.330", "N -1.594 8.417 16.331", "Ga -3.185 7.778 17.250", "N -3.185 5.825 17.249", "Ga -3.180 5.239 7.989", "N -3.180 3.266 8.123", "Ga -1.588 7.757 9.000", "N -1.588 5.823 8.976", "Ga -1.590 5.187 10.806", "N -1.590 3.232 10.818", "Ga -3.182 2.591 11.741", "N 0.001 5.823 11.734", "Ga 0.000 5.186 13.571", "N -0.001 3.233 13.575", "Ga -1.592 2.593 14.494", "N 1.591 5.824 14.492", "Ga 1.589 5.186 16.330", "N 1.589 3.233 16.331", "Ga -0.002 2.594 17.249", "N -0.002 0.641 17.249", "H 0.003 0.512 6.500", "H -3.180 8.093 7.168", "H 0.004 5.696 6.500", "H 0.003 2.909 7.168", "H -3.180 5.697 6.500", "H -3.180 2.909 7.168", "Ga -0.004 5.186 19.086", "N -0.004 3.233 19.086", "Ga -1.596 2.594 20.004", "N 1.587 5.825 20.005", "Ga 1.585 5.186 21.843", "N 1.585 3.233 21.843", "Ga -0.008 2.594 22.761", "N -0.009 0.641 22.765", "Ga 3.170 5.188 24.605", "N -3.191 8.418 24.598", "Ga -3.187 5.186 19.088", "N -3.187 3.233 19.087", "Ga -1.595 7.779 20.006", "N -1.595 5.826 20.006", "Ga -1.596 5.187 21.843", "N -1.597 3.234 21.841", "Ga -3.186 2.595 22.762", "N -0.005 5.826 22.762", "Ga -0.007 5.187 24.600", "N -0.011 3.234 24.596", "Ga -6.369 5.186 19.087", "N -3.187 8.417 19.087", "Ga -4.779 7.778 20.006", "N -4.778 5.825 20.008", "Ga -4.780 5.187 21.847", "N -1.596 8.418 21.845", "Ga -3.189 7.779 22.761", "N -3.186 5.826 22.764", "Ga -3.186 5.187 24.603", "N -3.184 3.234 24.599", "Ga 1.579 2.598 25.512", "N -4.782 5.829 25.510", "Ga -4.785 5.186 27.345", "N -1.593 8.418 27.337", "Ga -3.191 7.770 28.231", "N -3.190 5.826 28.246", "Ga -3.184 5.212 30.094", "N -3.186 3.259 30.089", "Ga -1.627 7.899 31.062", "N -1.657 5.940 31.061", "Ga -1.595 2.595 25.527", "N 1.576 5.827 25.530", "Ga 1.567 5.197 27.377", "N 1.577 3.245 27.344", "Ga 0.008 2.612 28.294", "N -0.010 0.662 28.254", "Ga -3.205 10.353 30.075", "N -3.207 8.422 30.034", "Ga -4.743 7.758 31.079", "N -4.803 5.825 30.945", "Ga -1.595 7.776 25.508", "N -1.592 5.822 25.527", "Ga -1.588 5.181 27.370", "N -1.593 3.229 27.372", "Ga -0.017 7.768 28.272", "N -0.019 5.814 28.350", "Ga -0.033 5.197 30.253", "N 0.025 3.252 30.167", "Ga -1.600 2.587 30.979", "N 1.622 5.834 31.016", "Pt 2.011 5.573 33.048", "Pt 0.577 2.207 34.222", "Pt 2.153 4.237 35.492", "Pt -5.792 6.114 36.656", "Pt -4.216 8.026 37.919", "Pt -1.785 3.054 33.333", "Pt -0.183 4.943 34.361", "Pt -1.847 1.635 35.580", "Pt -0.261 3.526 36.775", "Pt 1.338 5.441 37.948", "Pt -2.341 5.676 33.024", "Pt -1.047 7.704 34.253", "Pt -2.661 4.301 35.515", "Pt -1.091 6.170 36.737", "Pt -2.664 2.859 37.962", "Pt -4.751 4.704 32.700", "Pt -3.456 6.788 35.441", "Pt -1.843 8.773 36.655", "Pt -3.439 5.450 37.940", "Pt -3.514 8.194 33.199", "Pt -5.812 4.751 39.122", "Pt -4.232 6.637 40.386", "Pt -2.640 8.533 41.590", "Pt -4.232 5.237 42.849", "Pt -2.639 7.140 44.046", "Pt -4.255 3.844 45.312", "Pt -2.698 5.725 46.494", "Pt -1.103 7.622 47.716", "Pt -0.257 2.157 39.173", "Pt 1.342 4.051 40.374", "Pt -0.246 0.752 41.588", "Pt 1.346 2.649 42.826", "Pt -3.428 9.728 44.034", "Pt -5.047 6.437 45.300", "Pt -3.494 8.317 46.494", "Pt -5.081 5.030 47.716", "Pt -1.063 4.747 39.201", "Pt 0.533 6.641 40.410", "Pt -1.051 3.346 41.629", "Pt 0.549 5.241 42.846", "Pt -1.037 1.950 44.044", "Pt 0.526 3.844 45.300", "Pt 2.076 5.725 46.494", "Pt 0.489 2.438 47.716", "Pt -1.850 7.338 39.165", "Pt -3.448 4.044 40.408", "Pt -1.849 5.941 41.624", "Pt -0.257 7.830 42.865", "Pt -1.843 4.544 44.053", "Pt -0.274 6.433 45.310", "Pt -1.902 3.133 46.494", "Pt -0.307 5.030 47.716"], "doped": ["Ga 0.003 0.055 8.053", "N -3.180 8.450 8.187", "Ga -4.771 7.757 9.064", "N -4.771 5.823 9.040", "Ga -4.777 5.186 10.870", "N -1.595 8.415 10.882", "Ga -3.187 7.773 11.805", "N -3.186 5.821 11.798", "Ga -3.192 5.183 13.636", "N -3.193 3.229 13.640", "Ga -1.602 7.773 14.559", "N -1.601 5.820 14.557", "Ga -1.607 5.181 16.395", "N -1.607 3.227 16.396", "Ga -3.199 2.588 17.315", "N -0.015 5.819 17.315", "Ga 0.003 5.239 8.053", "N 0.003 3.266 8.187", "Ga -1.588 2.573 9.064", "N 1.595 5.823 9.040", "Ga 1.589 5.186 10.870", "N 1.588 3.231 10.882", "Ga -0.004 2.589 11.805", "N -0.003 0.637 11.799", "Ga -6.375 5.183 13.636", "N -3.193 8.413 13.640", "Ga -4.784 7.773 14.559", "N -4.784 5.820 14.557", "Ga -4.789 5.181 16.395", "N -1.607 8.411 16.396", "Ga -3.199 7.772 17.315", "N -3.198 5.819 17.315", "Ga -3.180 5.239 8.053", "N -3.180 3.266 8.187", "Ga -1.588 7.757 9.064", "N -1.588 5.823 9.039", "Ga -1.594 5.186 10.869", "N -1.595 3.231 10.882", "Ga -3.187 2.589 11.805", "N -0.003 5.821 11.798", "Ga -0.009 5.183 13.636", "N -0.010 3.229 13.640", "Ga -1.602 2.589 14.559", "N 1.582 5.820 14.557", "Ga 1.577 5.181 16.395", "N 1.576 3.227 16.396", "Ga -0.016 2.588 17.315", "N -0.015 0.635 17.315", "H 0.003 0.512 6.564", "H -3.180 8.093 7.232", "H 0.004 5.696 6.564", "H 0.003 2.909 7.232", "H -3.180 5.697 6.564", "H -3.180 2.909 7.232", "Ga -0.021 5.179 19.152", "N -0.022 3.226 19.152", "Ga -1.614 2.586 20.071", "N 1.570 5.817 20.072", "Ga 1.564 5.177 21.910", "N 1.563 3.223 21.908", "Ga -0.030 2.584 22.826", "N -0.030 0.631 22.831", "Ga 3.145 5.176 24.670", "N -3.216 8.407 24.662", "Ga -3.204 5.179 19.153", "N -3.205 3.226 19.152", "Ga -1.613 7.771 20.072", "N -1.613 5.817 20.072", "Ga -1.618 5.177 21.910", "N -1.619 3.225 21.907", "Ga -3.209 2.585 22.828", "N -0.028 5.816 22.830", "Ga -0.034 5.175 24.669", "N -0.037 3.223 24.661", "Ga -6.386 5.179 19.153", "N -3.204 8.409 19.153", "Ga -4.797 7.770 20.071", "N -4.796 5.817 20.074", "Ga -4.801 5.177 21.913", "N -1.618 8.408 21.909", "Ga -3.211 7.769 22.826", "N -3.208 5.815 22.831", "Ga -3.213 5.175 24.669", "N -3.213 3.222 24.666", "Ga 1.554 2.585 25.575", "N -4.808 5.816 25.577", "Ga -4.814 5.172 27.410", "N -1.629 8.404 27.408", "Ga -3.223 7.759 28.315", "N -3.229 5.815 28.327", "Ga -3.225 5.164 30.164", "N -3.204 3.247 30.141", "Zn -1.642 7.821 31.111", "N -1.689 5.821 31.122", "Ga -1.623 2.584 25.589", "N 1.552 5.815 25.596", "Ga 1.541 5.182 27.442", "N 1.551 3.232 27.405", "Ga -0.021 2.596 28.340", "N -0.033 0.648 28.325", "Ga -3.237 10.328 30.143", "N -3.275 8.425 30.110", "Ga -4.780 7.760 31.106", "N -4.840 5.818 31.045", "Ga -1.624 7.763 25.577", "N -1.621 5.810 25.596", "Ga -1.625 5.167 27.441", "N -1.626 3.214 27.430", "Ga -0.052 7.755 28.342", "N -0.049 5.799 28.406", "Ga -0.067 5.170 30.296", "N -0.005 3.228 30.211", "Ga -1.644 2.580 30.987", "N 1.580 5.832 31.057", "Pt 1.963 5.613 33.072", "Pt 0.648 2.242 34.148", "Pt 2.192 4.260 35.501", "Pt -5.750 6.144 36.642", "Pt -4.192 8.036 37.923", "Pt -1.750 3.076 33.350", "Pt -0.168 4.948 34.401", "Pt -1.812 1.656 35.591", "Pt -0.232 3.534 36.773", "Pt 1.365 5.450 37.940", "Pt -2.311 5.688 33.056", "Pt -1.003 7.727 34.229", "Pt -2.651 4.312 35.538", "Pt -1.065 6.186 36.749", "Pt -2.646 2.874 37.974", "Pt -4.833 5.044 32.937", "Pt -3.409 6.818 35.424", "Pt -1.823 8.788 36.662", "Pt -3.424 5.468 37.942", "Pt -3.434 8.290 33.184", "Pt -5.796 4.761 39.128", "Pt -4.219 6.646 40.391", "Pt -2.628 8.541 41.599", "Pt -4.223 5.244 42.853", "Pt -2.632 7.143 44.050", "Pt -4.252 3.845 45.313", "Pt -2.698 5.725 46.494", "Pt -1.103 7.622 47.716", "Pt -0.234 2.164 39.165", "Pt 1.359 4.059 40.374", "Pt -0.233 0.762 41.588", "Pt 1.355 2.655 42.830", "Pt -3.422 9.732 44.038", "Pt -5.046 6.439 45.302", "Pt -3.494 8.317 46.494", "Pt -5.081 5.030 47.716", "Pt -1.045 4.757 39.197", "Pt 0.550 6.648 40.403", "Pt -1.037 3.356 41.620", "Pt 0.561 5.247 42.841", "Pt -1.030 1.954 44.041", "Pt 0.529 3.846 45.300", "Pt 2.076 5.725 46.494", "Pt 0.489 2.438 47.716", "Pt -1.835 7.350 39.174", "Pt -3.434 4.054 40.414", "Pt -1.835 5.949 41.629", "Pt -0.244 7.835 42.863", "Pt -1.835 4.547 44.052", "Pt -0.270 6.436 45.307", "Pt -1.902 3.133 46.494", "Pt -0.307 5.030 47.716"]}, "notes_on_the_results": {"warnings": ["HSE06 puts another of the sites 0.06 eV under r²SCAN's lowest, which the main values keep.", "In r²SCAN a site about halfway to the interior of GaN differs from the like site there by −0.13 eV, so that reference depends on its depth or its neighbours."]}, "run_times": ["r²SCAN relaxation in our DFT code, 22 runs (166 atoms): 394 to 1,333 s each on 16 vCPUs (AMD EPYC, Intel Xeon).", "search of the dopant's sites with the learned potential PET-MAD (166 atoms): 327 s on 16 vCPUs (AMD EPYC).", "r²SCAN single point in our DFT code, 20 runs (166 atoms): 75 to 1,063 s each on 16 vCPUs (AMD EPYC, Intel Xeon).", "run in our DFT code that needed a larger machine (166 atoms): 1,392 s on 16 vCPUs (AMD EPYC).", "r²SCAN single point in our DFT code (166 atoms): 679 s on 32 vCPUs (AMD EPYC).", "HSE06 single point in our DFT code, 5 runs (166 atoms): 611 to 1,030 s each on 60 vCPUs (Intel Xeon).", "HSE06 single point in our DFT code, 5 runs (166 atoms): 207 to 363 s each on 32 vCPUs (AMD EPYC).", "run in our DFT code that needed a larger machine, 2 runs (166 atoms): 499 to 545 s each on 60 vCPUs (Intel Xeon).", "r²SCAN relaxation in our DFT code, 4 runs (498 atoms): 1,027 to 1,664 s each on 60 vCPUs (Intel Xeon).", "r²SCAN single point in our DFT code, 2 runs (498 atoms): 662 to 931 s each on 60 vCPUs (Intel Xeon).", "r²SCAN relaxation in our DFT code, with no result as it passed its time limit: 14,404 s on 60 vCPUs (Intel Xeon).", "r²SCAN band edges of a bulk crystal in our DFT code, 2 runs (4 atoms): 7 to 9 s each on 16 vCPUs (AMD EPYC).", "HSE06 band edges of a bulk crystal in our DFT code (4 atoms): 11 s on 16 vCPUs (AMD EPYC)."]}